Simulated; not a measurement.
{"formula": "Sn4SiS6", "space_group": "Cc", "property": "spin–orbit splittings at the band edges", "method": {"name": "r²SCAN with spin–orbit coupling", "program": "dft", "known_error": "In our tests on 11 semiconductors with no atom heavier than tellurium, r²SCAN's split-off energies were typically 5% under the measured ones (in Carrier and Wei, arXiv:cond-mat/0403409), while its gaps are usually too narrow, and its spin splittings have had only one test against measurement (Sakano et al., arXiv:1205.3005)."}, "notes": ["The bands, and so the gap, were made self-consistent with spin–orbit coupling, with no atom moved.", "Coordinates of k are in the reciprocal axes of the conventional cell.", "The remaining notes are on the crystal's structure and ground state.", "The gap in r²SCAN+rVV10 is typically 20 to 30% too narrow, by our tests."], "values": {"r²SCAN_gap_without_the_coupling_eV": 1.57, "r²SCAN_gap_with_the_coupling_eV": 1.52, "valence_top_at": "zone-boundary point k = (0.5, 0.5, −0.5)", "conduction_bottom_at": "near k = (0.25, 0, 0.33)", "valence_spin_splitting_meV": 0, "valence_spin_splitting_coefficient_α_eV_Å": 0.05, "conduction_spin_splitting_meV": 65}, "structure": {"cell": {"a": 16.271, "b": 6.845, "c": 13.468, "beta": 126.44}, "sites": [["Sn", "4a", 0, 0.0415, 0], ["Sn", "4a", 0.0293, 0.3995, 0.2979], ["Sn", "4a", 0.1812, 0.1904, 0.805], ["Sn", "4a", 0.3225, 0.3161, 0.1938], ["Si", "4a", 0.2707, 0.2071, 0.5916], ["S", "4a", 0.0298, 0.2198, 0.8472], ["S", "4a", 0.1155, 0.2639, 0.5243], ["S", "4a", 0.1439, 0.1491, 0.2154], ["S", "4a", 0.3116, 0.4455, 0.5319], ["S", "4a", 0.3057, 0.0549, 0.0352], ["S", "4a", 0.3605, 0.1771, 0.7861]], "relaxed_in": "r²SCAN+rVV10", "starting_structure": "a calculated one from the Alexandria database"}, "ground_state": {"method": "r²SCAN+rVV10", "program": "dft", "energy_above_hull_meV_per_atom": 105, "magnetic_order": "none"}, "notes_on_the_results": {"notes": ["Without the coupling, neither edge is a threefold level that lies clear of the other bands, so no split-off energy is given.", "Spins at the valence edge: the band's two branches lie within 1 meV of each other. Near the zone-boundary point k = (0.5, 0.5, −0.5) they part by 2αk, with a linear coefficient α of 0.05 eV Å roughly along [2 −3 1] and next to nothing across it. The spins keep mostly to one axis, roughly along [1 3 −3]. Their component along it makes up 94% of their squared length, with each direction of k weighted by its splitting squared. The points that are equivalent to it, or nearly, have other axes, and over them all the share is 84%. Rashba's pattern makes up 27% of the spins' squared length, with the same weights.", "Spins at the conduction edge: the band's two branches lie 65 meV apart. The edge lies 0.100 Å⁻¹ from the zone-boundary point k = (0, 0, 0.5), where time reversal makes them meet, and 83 meV lower than the band there. That is more than the splitting, so the edge has been moved by something else, and no linear coefficient describes it. Close to that point the band's branches part by 2αk, with α of 1.66 eV Å roughly along [3 0 −2] and next to nothing across it, which doesn't count as the edge's."]}, "run_times": {"this_property": ["r²SCAN single point (22 atoms, 24 k-points): 21 s on 4 vCPUs (AMD EPYC).", "r²SCAN single point (22 atoms, 72 k-points): 13 s on 16 vCPUs (AMD EPYC).", "r²SCAN single point with band energies, 2 runs (22 atoms, 24 k-points): 23 s (bands at 54 k-points) and 27 s (bands at 53 k-points) on 16 vCPUs (AMD EPYC).", "r²SCAN+SOC single point with band energies (22 atoms, 24 k-points, with a search for the band edges over many further k-points): 2.5 min on 16 vCPUs (AMD EPYC).", "Together these used 58 vCPU-minutes."]}}